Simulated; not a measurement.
{"formula": "MgBeSn2As4", "space_group": "I-4", "property": "phonon spectrum", "method": {"name": "harmonic phonons by finite displacements in r²SCAN+rVV10", "program": "The DFT code for the forces and phonopy 4.13 for the dynamical matrices, with our own scripts for the force constants, their interpolation and the sums", "known_error": "In our tests of r²SCAN on insulators without moments, the highest optical frequency at Γ, without any longitudinal shift, was typically 1.3% from the measured one (91 crystals) and the entropy at 298 K 1.2% (62), with nine in ten within about 6 and 4%, but one soft polar mode was 30% too low. Those tests had phonopy's usual interpolation, and not this one, which hasn't been tested against measurement. It's least sure for the softest sound waves, which it can make too stiff or too soft, and so for the displacements, above all in layers, chains or molecules."}, "notes": ["The force constants are from frozen waves at 4 distinct wavevectors, on a superlattice that is at least 11 Å across.", "The LO–TO splitting is from Born charges and ε∞ found by perturbation theory with r²SCAN.", "The optical frequencies at Γ are without the shift of the longitudinal modes.", "The sums over the modes are given whether or not the crystal survives to each temperature, and leave out anharmonicity and thermal expansion.", "An instability between the calculated wavevectors could be missed, as could a weak one to a uniform strain.", "The Debye temperature is that of a Debye spectrum with the same mean frequency, and can lie far from the usual one, which rests on the sound waves.", "Wavevectors q are in the reciprocal axes of the conventional cell.", "The values leave out spin–orbit coupling.", "The remaining notes are on the crystal's structure and ground state.", "With spin–orbit coupling a gap in r²SCAN+rVV10 is usually too narrow, so it needn't be nearer the real one than the gap without."], "caution": "The crystal's structure or ground state is in some doubt; see the notes after the results.", "structure": {"cell": {"a": 5.787, "c": 11.729}, "sites": [["Mg", "2a", 0, 0, 0], ["Be", "2c", 0, 0.5, 0.25], ["Sn", "2b", 0, 0, 0.5], ["Sn", "2d", 0, 0.5, 0.75], ["As", "8g", 0.2217, 0.273, 0.1341]], "relaxed_in": "r²SCAN+rVV10", "starting_structure": "a calculated one from the Open Quantum Materials Database"}, "values": {"has_imaginary_modes": false, "highest_frequency_cm-1": 494, "optical_frequencies_at_gamma_cm-1": [72, 72, 99, 104, 111, 111, 176, 184, 202, 209, 209, 212, 224, 224, 229, 298, 298, 327, 443, 443, 488], "highest_longitudinal_frequency_at_gamma_cm-1": 494, "frequencies_at_zone_boundary_cm-1": {"q = (1/2, 1/2, 0)": [50, 53, 53, 56, 71, 77, 102, 106, 150, 160, 186, 197, 212, 214, 216, 226, 228, 233, 299, 302, 327, 442, 455, 493], "q = (0, 0, 1)": [55, 55, 63, 63, 75, 78, 91, 91, 128, 136, 193, 204, 214, 215, 215, 228, 228, 238, 301, 301, 332, 450, 450, 493], "q = (1/2, 0, 1/2)": [55, 66, 73, 79, 87, 89, 112, 113, 124, 151, 170, 184, 199, 218, 222, 226, 230, 234, 304, 306, 316, 447, 450, 464]}, "dispersion_cm-1": {"(ζ, 0, 0)": {"ζ = 0": [0, 0, 0, 72, 72, 99, 104, 111, 112, 176, 184, 202, 209, 212, 212, 224, 227, 229, 298, 305, 327, 443, 453, 488], "ζ = 1/4*": [37, 39, 56, 76, 83, 90, 97, 114, 118, 169, 179, 193, 202, 216, 218, 226, 228, 229, 300, 305, 322, 445, 452, 477], "ζ = 1/2*": [58, 61, 68, 73, 90, 101, 107, 111, 123, 157, 165, 184, 199, 219, 223, 227, 231, 232, 303, 305, 316, 447, 450, 465], "ζ = 3/4*": [60, 61, 65, 72, 79, 89, 95, 99, 130, 145, 177, 193, 206, 220, 221, 228, 231, 236, 302, 303, 325, 449, 450, 479], "ζ = 1": [55, 55, 63, 63, 75, 78, 91, 91, 128, 136, 193, 204, 214, 215, 215, 228, 228, 238, 301, 301, 332, 450, 450, 493]}, "(ζ, ζ, 0)": {"ζ = 0": [0, 0, 0, 72, 72, 99, 104, 111, 112, 176, 184, 202, 209, 212, 212, 224, 227, 229, 298, 305, 327, 443, 453, 488], "ζ = 1/8*": [21, 29, 45, 72, 80, 92, 97, 112, 118, 173, 183, 197, 207, 210, 217, 225, 227, 231, 298, 306, 324, 444, 452, 482], "ζ = 1/4*": [39, 53, 70, 73, 79, 85, 92, 113, 123, 173, 180, 190, 205, 213, 219, 226, 228, 232, 299, 306, 322, 446, 451, 477], "ζ = 3/8*": [48, 57, 66, 67, 72, 78, 90, 115, 135, 171, 181, 193, 207, 214, 218, 227, 229, 232, 300, 303, 325, 444, 453, 486], "ζ = 1/2": [50, 53, 53, 56, 71, 77, 102, 106, 150, 160, 186, 197, 212, 214, 216, 226, 228, 233, 299, 302, 327, 442, 455, 493]}, "(0, 0, ζ)": {"ζ = 0": [0, 0, 0, 72, 72, 100, 106, 111, 111, 176, 184, 202, 209, 209, 213, 224, 224, 235, 298, 298, 335, 443, 443, 494], "ζ = 1/4*": [19, 19, 32, 72, 72, 96, 104, 108, 108, 178, 187, 195, 210, 210, 215, 225, 225, 236, 298, 298, 335, 444, 444, 493], "ζ = 1/2*": [36, 36, 60, 70, 70, 88, 100, 100, 100, 176, 185, 195, 213, 213, 217, 226, 226, 237, 299, 299, 333, 446, 446, 492], "ζ = 3/4*": [49, 49, 66, 66, 75, 81, 94, 94, 109, 155, 190, 201, 215, 215, 215, 228, 228, 238, 300, 300, 333, 449, 449, 492], "ζ = 1": [55, 55, 63, 63, 75, 78, 91, 91, 128, 136, 193, 204, 214, 215, 215, 228, 228, 238, 301, 301, 332, 450, 450, 493]}}, "density_of_states": {"bin_width_cm-1": 25, "percent_of_modes": [0, 3, 14, 12, 7, 2, 6, 7, 12, 12, 0, 1, 10, 1, 0, 0, 0, 6, 4, 3]}, "mean_frequency_cm-1": 204, "mean_frequency_by_element_cm-1": {"Mg": 263, "Be": 435, "Sn": 136, "As": 166}, "debye_temperature_of_the_mean_frequency_K": 392, "widest_gap_cm-1": 107, "branch_groups": [{"branches": 18, "range_cm-1": [0, 238], "kinetic_energy_percent": {"As": 62, "Sn": 33}}, {"branches": 2, "range_cm-1": [298, 306], "kinetic_energy_percent": {"Mg": 76, "As": 23}}, {"branches": 1, "range_cm-1": [316, 335], "kinetic_energy_percent": {"Mg": 78, "As": 21}}, {"branches": 2, "range_cm-1": [442, 455], "kinetic_energy_percent": {"Be": 93}}, {"branches": 1, "range_cm-1": [464, 494], "kinetic_energy_percent": {"Be": 93}}], "zero_point_energy_meV_per_atom": 38.0, "vibrational_free_energy_meV_per_atom": {"50 K": 37, "100 K": 33, "200 K": 15, "298 K": -13, "600 K": -141, "1000 K": -369}, "vibrational_entropy_J_per_K_mol_atoms": {"50 K": 4.0, "100 K": 11.1, "200 K": 23.1, "298 K": 31.7, "600 K": 48.2, "1000 K": 60.8}, "isochoric_heat_capacity_J_per_K_mol_atoms": {"50 K": 7.0, "100 K": 13.9, "200 K": 20.3, "298 K": 22.5, "600 K": 24.3, "1000 K": 24.7}, "isochoric_specific_heat_at_298_K_J_per_g_K": 0.316, "mean_on_site_force_constant_N_per_m": {"Mg": 110, "Be": 105, "Sn": 168, "As": 150}, "rms_displacement_along_one_axis_at_298_K_Å": {"Mg": 0.11, "Be": 0.108, "Sn": 0.096, "As": 0.096}, "rms_displacement_along_one_axis_at_0_K_Å": {"Mg": 0.059, "Be": 0.071, "Sn": 0.039, "As": 0.043}, "rms_displacement_by_axis_at_298_K_Å": {"Mg": {"c": 0.109, "perpendicular to c": 0.111}, "Be": {"c": 0.107, "perpendicular to c": 0.109}, "Sn": {"c": 0.093, "perpendicular to c": 0.098}, "As": {"c": 0.094, "perpendicular to c": 0.097}}}, "ground_state": {"method": "r²SCAN+rVV10", "program": "dft", "energy_above_hull_meV_per_atom": 23, "magnetic_order": "none"}, "notes_on_the_results": {"notes": ["For the interpolation, each force constant, apart from the dipoles' part, which is summed by Ewald's method, is shared among its pair's periodic images, with weights that fall as the seventh power of their distance, and the shares are then adjusted to meet Born and Huang's conditions of rotational invariance and zero stress. That leaves the modes at the superlattice's own wavevectors as they were calculated.", "The zone's boundary is listed only where a wave doubles the cell. The softest mode there has 56% of its kinetic energy on Sn and 43% on As. Sn moves furthest.", "The dispersion's lines are in the reciprocal axes of the conventional cell, and run from Γ up to the wave that doubles the primitive cell. A point with * is interpolated, which is least sure for the lowest branches, and can make a real mode imaginary, or an imaginary one real. At ζ = 0 the longitudinal modes have their shift for that direction.", "The remaining notes are on the crystal's structure and ground state.", "At its size, the gap in r²SCAN+rVV10 is typically 20 to 40% too narrow, by our tests, and can be under half the real one."]}, "run_times": {"this_property": ["r²SCAN+rVV10 single point (8 atoms, 256 k-points): 24 s on 4 vCPUs (AMD EPYC).", "r²SCAN+rVV10 single point, 58 runs: from 14 s (8 atoms, 256 k-points) to 34 s (16 atoms, 128 k-points) on 16 vCPUs (AMD EPYC), summing to 24 min.", "r²SCAN DFPT permittivity and Born charges with their ground state (8 atoms, 128 k-points, 9×9×9 k-mesh for the density and further k-points of its own for the field's response): 2.8 min on 4 vCPUs (AMD EPYC 9R45).", "phonopy, phonon spectrum and thermal properties from given force constants (8 atoms): 3 s on 4 vCPUs (AMD EPYC).", "phonopy, phonon spectrum and thermal properties from given force constants (8 atoms): 15 s on 1 vCPU (Intel Xeon).", "phonopy, phonon density of states from given force constants (8 atoms): 7 s on 1 vCPU (Intel Xeon).", "phonopy, phonon dispersion from given force constants (8 atoms): 1 s on 1 vCPU (Intel Xeon).", "Together these used 6.8 vCPU-hours."]}}